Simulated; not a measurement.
{"formula": "RbSO4F", "space_group": "P-1", "property": "orbital make-up of the electronic states", "method": {"name": "r²SCAN, with Löwdin's projections of the states", "program": "our DFT code", "known_error": "In our tests on 61 crystals, our DFT code and VASP agreed within 0.05 eV on a centre and 1 point on a share nine times in ten, but another choice of orbitals often changes a share by 10 to 60% of itself, and typically moves a centre by 0.1 eV, or by 0.3 for an early metal's d and 0.7 for a metal's p."}, "notes": ["Our DFT code projects the states on free atoms' orbitals, made orthogonal by Löwdin's method, and our own script averages over energy, so counts and shares are approximate.", "A shell's centre is the mean energy of the middle 80% of its filled states, over all its element's atoms, and its marks are the means around their 10% and 90% points. Its count includes its share of the bonds, so a formally empty shell has one too.", "What a shell has below the lowest energy that is counted, as in the 2s bands of N, O and F, is left out, so its count can be short.", "Energies are from the valence-band top, and states are counted down to −12 eV, or −17 for Rb 4p. A shell may have gaps between its marks, so its centre is a mean and needn't be a level. Weight in a distant band can pull a mark far out, and the centre too.", "The shares of the highest filled and the lowest empty state are means over any states that are degenerate with them. Those within 0.3 eV can differ, since a flatter band nearby can outweigh that state.", "The rest of the states lies in shells that aren't named, such as most elements' outer s, or in no orbital, as between the atoms. Most metals' empty p shells aren't projected on, so their neighbours' counts and shares take in part of that weight.", "These states are calculated without spin–orbit coupling, which would split Rb 4p.", "The remaining notes are on the crystal's structure and ground state.", "The gap in r²SCAN is typically 20 to 30% too narrow, by our tests."], "values": {"filled_shells": {"Rb 4p": {"electrons_per_atom": 6.0, "centre_eV": -7.94, "lower_mark_eV": -8.1, "upper_mark_eV": -7.3}, "S 3p": {"electrons_per_atom": 1.3, "centre_eV": -5.68, "lower_mark_eV": -8.6, "upper_mark_eV": -3.2}, "O 2p": {"electrons_per_atom": 4.7, "centre_eV": -2.79, "lower_mark_eV": -6.9, "upper_mark_eV": -0.3}, "F 2p": {"electrons_per_atom": 5.1, "centre_eV": -4.31, "lower_mark_eV": -7.7, "upper_mark_eV": -1.6}}, "shares_within_0.3_eV_of_the_valence_band_top_percent": {"O 2p": 98, "F 2p": 1, "the rest": 1}, "shares_within_0.3_eV_of_the_conduction_band_bottom_percent": {"O 2p": 55, "F 2p": 36, "S 3p": 1, "the rest": 9}, "shares_of_the_highest_filled_state_percent": {"O 2p": 99, "F 2p": 1, "the rest": 1}, "shares_of_the_lowest_empty_state_percent": {"O 2p": 52, "F 2p": 36, "the rest": 12}}, "structure": {"cell": {"a": 5.497, "b": 5.559, "c": 7.539, "alpha": 100.77, "beta": 105.89, "gamma": 93.71}, "sites": [["Rb", "2i", 0.1065, 0.3406, 0.2413], ["S", "2i", 0.3829, 0.225, 0.7887], ["O", "2i", 0.1652, 0.181, 0.8557], ["O", "2i", 0.3439, 0.3786, 0.6508], ["O", "2i", 0.369, 0.7305, 0.073], ["O", "2i", 0.4311, 0.9491, 0.68], ["F", "2i", 0.2046, 0.8539, 0.5213]], "relaxed_in": "r²SCAN", "starting_structure": "a calculated one from the Materials Project"}, "ground_state": {"method": "r²SCAN", "program": "our DFT code", "energy_above_hull_meV_per_atom": 287, "magnetic_order": "none"}, "notes_on_the_results": {"notes": ["The highest energy at which Rb 4p holds most of the states is −7.76 eV, and the next band begins 0.40 eV above that."]}, "run_times": {"this_property": ["Our DFT code, r²SCAN single point with density of states (14 atoms, 100 k-points, 880-point k-mesh for the density of states): 27 s on 16 vCPUs (AMD EPYC)."]}}